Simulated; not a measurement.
{"formula": "LiCa3FeO6", "space_group": "R-3c", "property": "magnetic ground state among collinear orders", "method": {"name": "r²SCAN+U (U = 2.5 eV on Fe)", "program": "dft", "known_error": "On oxides and halides with a U in our tests, it told rightly whether a magnet has a net moment or is an antiferromagnet in 158 of 184, missed measured ordered moments by 0.3 μB on average, and gave an order to 10 of 11 that really have none. Its competing phases and elements may have used any of our builds. Put on one zero, their energies agreed within 0.13 meV per atom in nine of ten, but about one magnetic run in fifty ended in another state."}, "notes": ["The moments are spins alone, and a site's is that within a sphere whose radius is about 0.4 of its atom's shortest bond.", "In our tests on oxides, the gap in r²SCAN with a U missed measured ones by 0.5 eV on average, and was about as often too wide as too narrow."], "caution": "Some of these results are doubtful; see the notes after them.", "structure": {"cell": {"a": 9.033, "c": 10.538}, "sites": [["Li", "6a", 0, 0, 0.25], ["Ca", "18e", 0.3611, 0, 0.25], ["Fe", "6b", 0, 0, 0], ["O", "36f", 0.0256, 0.1785, 0.3964]], "relaxed_in": "r²SCAN+U (U = 2.5 eV on Fe)", "starting_structure": "a guess, made by putting other elements into another crystal's structure, and relaxing or resizing it with learned potentials"}, "values": {"magnetic_order": "antiferromagnetic", "kind_of_order_is_decided_in_this_method": true, "net_moment_μB_per_formula_unit": 0.0, "site_moments_μB": {"Fe": [2.67, -2.67]}, "list_of_orders": [{"order": "the ground state's order (spins opposed in all of the Fe–Fe pairs at 5.27 Å, all at 5.50 Å and none at 6.29 Å)", "energy_meV_per_magnetic_atom": -6.8}, {"order": "spins opposed in all of the Fe–Fe pairs at 5.27 Å, 1/3 at 5.50 Å and 2/3 at 6.29 Å", "energy_meV_per_magnetic_atom": -3.6}, {"order": "spins opposed in half of the Fe–Fe pairs at 5.27 Å, half at 5.50 Å and 1/3 at 6.29 Å", "energy_meV_per_magnetic_atom": -2.9}, {"order": "spins opposed in half of the Fe–Fe pairs at 5.27 Å, half at 5.50 Å and all at 6.29 Å", "energy_meV_per_magnetic_atom": -1.8}, {"order": "parallel spins", "energy_meV_per_magnetic_atom": 0}]}, "ground_state": {"method": "r²SCAN+U", "program": "dft", "energy_above_hull_meV_per_atom": 0}, "notes_on_the_results": {"notes": ["By their coarse meshes of k-points, the list's energies can be several meV off.", "Spins are opposed in all of the Fe–Fe pairs at 5.27 Å and in all at 5.50 Å. The spins form alternating (101) layers, 3.1 Å apart.", "This is the lowest state found from 12 collinear starts. The list's distances and energies, per Fe, are from rougher runs with fewer k-points, on the structure relaxed from parallel spins. With the full k-points, and relaxed only where that promised a gain, this state lies 6.8 meV per Fe below parallel spins. Relaxing this order promised next to no gain, so its structure is the one to which the parallel start relaxed. The list leaves out further states, from −1.1 up."]}}